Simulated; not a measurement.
{"step": "Ru(EtCp)(dmpd)* → Ru(EtCp)* + dmpd*", "covered_by": "H*, 20 in the cell, or 11.8 a nm²", "abbreviations": {"dmpd": "2,4-dimethylpentadienyl, C7H11", "EtCp": "ethylcyclopentadienyl, C7H9"}, "face": "Ru(10-15)", "about": "Part of a network of reactions for the thermal atomic layer deposition of Ru on itself. The slab was cut from the crystal at rev-vdW-DF2's lattice (a = 2.711, c = 4.276 Å), and is 7.2 Å thick, with its lowest 50% of atoms held. It has narrow (0001) terraces, between steps of both close-packed sorts. In rev-vdW-DF2's tests of this slab with Cl, CO and an adatom, a finer k-mesh than the energies' moved an energy of adsorption by up to 0.01 eV (0.6%), a wider cell (where the site was the same) by 0.01 eV (0.6%), and more held layers by 0.13 eV (7.0%), where the percentages are of those energies' mean size.", "method": "Plane-wave PAW DFT in our DFT code. rev-vdW-DF2 made the structures and vibrations, from starts that learned potentials proposed, and r²SCAN+rVV10, optB88-vdW and RPBE are single points on those structures. optB88-vdW is close kin to rev-vdW-DF2, so their agreement shows little. RPBE has no dispersion, so it binds large fragments too weakly, to the slab and to each other. A star marks what is adsorbed. Energies are electronic, with no zero-point energy unless they say so. PET-MAD ran with D3 dispersion. The slab is Ru100, with its lowest 50 atoms held, in a cell of 1.69 nm² by 25 Å, with a dipole correction. Its k-mesh is 2×2 shifted for structures and 2×2 shifted for energies, which are extrapolated from a Gaussian smearing of 0.2 eV. Each energy had a search for lower electronic states. rev-vdW-DF2's also tested for a magnet, and the other methods have spin only where it found one. In a bond or a structure the slab's atoms are marked (s) and the layer's (l), and z is from the slab's highest atom under the layer alone. Atoms count as bonded within 1.22 times the sum of their covalent radii plus 0.1 Å, and hollows of different stacking aren't told apart. Wavenumbers are with the slab held still, so by the reduced mass the stretch of a bond to one of its atoms is too low, by up to about half where that atom is much the lighter. The layer is held still too, so the stretch of a heavy atom's bond to one of its light atoms can be several times too low. The layer's copies are spectators, and whatever the equation names is added to them. Every structure has that same count, which stay whole on the slab but are arranged anew, and its energy is taken against the layer alone, as its own search arranged it, which needn't be the lowest way. What is added can squeeze the spectators into the rest of a small cell, which can cost more than on a wide face at this coverage. Only a metal atom that is added, bare or in a complex, may bond to spectators, and not if one of its ligands is their like. Any other bond to one counts as another species, and so as another step. Whether such a layer would form, or last at a process's temperature, isn't tested here. Each reactant and product is at its lowest found, in a cell of its own with the whole layer. But Ru(EtCp)(dmpd)* was sought by landing the free molecule, so a lower form may lie behind a barrier. A path may pass through such a form, and the values still count from the given one.", "the_layer_alone_in_rev-vdW-DF2": {"copies_by_their_bonds": {"H to 3 Ru": 10, "H to 2 Ru": 10}}, "search": "The learned potential PET-MAD began 32 scans, tried tops in 80 further arrangements of the spectators, and refined the lowest. A further search put DFT's top on the clean face among the spectators. DFT tried only the lowest few paths, and a lower one may exist. Moves between sites, of the spectators too, are taken to be faster than the step.", "known_errors": ["Against 15 barriers of small molecules on Ru, Rh, Ir and NiAl, derived from measurements (three are those of functionals that match molecular beams, one of them RPBE), the mean absolute error was 0.41 eV (46% of the mean size) in rev-vdW-DF2, 0.50 (55%) in r²SCAN+rVV10, 0.35 (39%) in optB88-vdW and 0.16 (18%) in RPBE. On average rev-vdW-DF2 put the 7 from the gas 0.56 eV (77%) too low, the 5 splittings on the surface 0.29 eV (31%) too low and the 3 recombinations 0.28 eV (22%) too high. In rev-vdW-DF2, 29 differences between them of over 0.2 eV (0.87 on average) were 58% off, and 86% had the right sign. So rev-vdW-DF2 missed our pass mark (0.2 eV and 25%, with differences under 50% off and 85% right in sign). RPBE met it. Trends between faces are barely tested. No measured case had a halogen, a precursor or a large ligand, or was on Mo or a silicide.", "In all 26 whole reactions that were checked against tabulated enthalpies (of metal halides, carbonyls and RuO₄), all four methods put the way from the gaseous precursor to the film too far uphill, by a mean 1.6 to 1.9 eV a molecule (47% to 57% of the mean size). Their spread doesn't show this error, and how it's shared among the steps is unknown.", "That check is of clean faces. Among spectators only two values were checked, water's binding among O on Ru and CO's barrier to burning among O on Rh (with 0.44 of a layer, against the measured 0.5), and the mean absolute error was 0.18 eV (20% of the mean size) in rev-vdW-DF2, 0.33 (37%) in r²SCAN+rVV10, 0.18 (21%) in optB88-vdW and 0.27 (30%) in RPBE. These are too few for a pass.", "A lower arrangement may exist. A fragment that is no step's reactant has seldom had such a start.", "Of 161 random states and tops on covered faces, a search twice as long from another seed found one lower by over 0.1 eV for 29 (18%), by 1.12 eV at most, and only a higher one for 25. It found one for 1 of the 2 that had none.", "In 14 random cases with no spin in the narrower cells, VASP's r²SCAN+rVV10 gave the saddles' heights over their two ends within 0.008 eV of this program's on average (1.0% of their mean size), and 0.04 eV at worst."], "outcome": "The top is a saddle that was converged on DFT's forces, with a negative curvature along its mode. DFT relaxations from its two sides gave the structures before and after it. Those could stop at 0.05 eV/Å, so either may be a shelf and no true minimum.", "top_above_the_reactants_eV": {"covered": {"rev-vdW-DF2": 0.43, "r²SCAN+rVV10": 0.43, "optB88-vdW": 0.45, "RPBE": 0.43, "range": "0.02 eV, 5% of their mean size (0.02 eV without RPBE)"}, "clean": {"r²SCAN+rVV10": 0.23, "optB88-vdW": 0.13, "RPBE": 0.14}}, "top_above_the_free_molecule_eV": {"covered": {"rev-vdW-DF2": -2.37, "r²SCAN+rVV10": -2.86, "optB88-vdW": -2.31, "RPBE": 0.57, "range": "3.43 eV, 169% of their mean size (0.55 eV without RPBE)", "signs": "differ, but only by RPBE's"}, "clean": {"rev-vdW-DF2": -3.93, "r²SCAN+rVV10": -4.47, "optB88-vdW": -4.04, "RPBE": -1.4}}, "rise_of_the_top_from_the_clean_face_eV": {"rev-vdW-DF2": 1.56, "r²SCAN+rVV10": 1.6, "optB88-vdW": 1.73, "RPBE": 1.96, "range": "0.40 eV, 23% of their mean size (0.17 eV without RPBE)", "signs": "agree"}, "entrance": "PET-MAD pressed the molecule through the layer onto the slab and lifted it off in several ways, and DFT relaxed only the highest point of the lowest one or two, with the height of its centre held and springs that keep its bonds from stretching far, which can raise it. A point whose layer then moved by over 0.8 Å is passed over, so the easiest way in may be lower. It lay 3.5 Å from the slab, and at -0.27 eV against the free molecule in rev-vdW-DF2. So no clear barrier over the gas was seen, but the potential may hide one further in.", "rates": {"about": "By transition-state theory, at kT/h over the highest in free energy of the top and the two sides, with no tunnelling, diffusion or count of equivalent paths. Where two fragments meet, a constant is per site, and is to be multiplied by both coverages. The adsorbate's atoms vibrate harmonically on a rigid slab, with imaginary modes and those under 50 cm⁻¹ raised to that, which understates the entropy of what is loosely bound. They leave out the layer's own vibrations and the entropy of its arrangements. The products apart have no energy here, so no rise to them is counted.", "°C": [200, 300, 400], "forward": {"rev-vdW-DF2_zero_point_change_to_the_top_eV": -0.03, "rev-vdW-DF2_prefactor_over_the_top_at_300_°C_per_s": "9.0e+12", "log10_rate_constant_per_s": {"rev-vdW-DF2": [8.7, 9.5, 10.0], "r²SCAN+rVV10": [8.6, 9.4, 10.0], "optB88-vdW": [8.5, 9.3, 9.9], "RPBE": [8.7, 9.5, 10.0], "range": [0.2, 0.2, 0.1], "range_without_RPBE": [0.2, 0.2, 0.1]}}, "from_the_gas": {"about": "Of an ideal gas that is trapped at every collision, and then either leaves or takes this step, on 15 sites a nm². It assumes a free way to where the path begins, which may be a ready hole in the layer, so the real chance may be orders of magnitude lower.", "collisions_per_site_and_s_at_10_Pa": [4700.0, 4300.0, 4000.0], "log10_chance_per_collision_if_the_way_in_is_free": {"rev-vdW-DF2": [0.0, 0.0, 0.0], "r²SCAN+rVV10": [0.0, 0.0, 0.0], "optB88-vdW": [0.0, 0.0, 0.0], "RPBE": [-12.2, -11.0, -10.1], "range": [12.2, 11.0, 10.1], "range_without_RPBE": [0.0, 0.0, 0.0]}}}, "in_rev-vdW-DF2": {"apart": {"Ru(EtCp)(dmpd)*": "Ru to 3 Ru; C to 1 Ru (×3); C to 2 Ru; Ru to a spectator's H (×2)"}, "along_the_path": {"before": {"eV_against_the_top_on_the_structures_mesh": -0.42, "parting_Ru1–C13_Å": 2.18, "bonded": "Ru to 3 Ru; C to 1 Ru (×3); C to 2 Ru; Ru to a spectator's H (×2)"}, "top": {"eV_against_the_top_on_the_structures_mesh": 0.0, "parting_Ru1–C13_Å": 2.52, "bonded": "Ru to 3 Ru; C to 1 Ru (×4); C to 2 Ru; Ru to a spectator's H"}, "after": {"eV_against_the_top_on_the_structures_mesh": -0.39, "parting_Ru1–C13_Å": 3.76, "bonded": "Ru to 3 Ru; C to 1 Ru (×5); Ru to a spectator's H"}}, "at_the_top": {"bonds_to_the_slab_Å": {"Ru1–Ru(s)": [2.58, 2.75, 3.03], "C2–Ru(s)": [2.22], "C5–Ru(s)": [2.17], "C10–Ru(s)": [2.44, 2.54], "C12–Ru(s)": [2.17], "C13–Ru(s)": [2.48]}, "own_bonds_Å": {"C2–C5": 1.42, "C5–C6": 1.51, "C5–C10": 1.45, "C10–C12": 1.45, "Ru1–C13": 2.52, "C12–C13": 1.44, "C12–C16": 1.51, "C20–C24": 1.53, "Ru1–C27": 2.18, "C24–C27": 1.5, "Ru1–C28": 2.21, "C27–C28": 1.44, "Ru1–C30": 2.25, "C28–C30": 1.43, "Ru1–C32": 2.28, "C30–C32": 1.42, "Ru1–C34": 2.21, "C27–C34": 1.44, "C32–C34": 1.43}, "bader_charge_e": 0.04, "bader_charges_e": {"Ru1": 0.46, "C2": -0.15, "C5": -0.08, "C6": 0.03, "C10": -0.12, "C12": -0.08, "C13": -0.19, "C16": 0.02, "C20": 0.03, "C24": 0.07, "C27": -0.07, "C28": -0.11, "C30": -0.09, "C32": -0.09, "C34": -0.11}, "work_function_eV": {"the_layer_alone": 5.53, "with_it": 4.15}, "wavenumbers_cm-1": "68i 20 48 61 67 90 108 113 148 158 166 187 192 198 211 227 230 243 247 280 301 310 326 351 371 382 424 434 472 529 550 564 587 624 641 689 764 781 798 806 820 838 842 863 875 885 892 911 953 963 973 991 998 1001 1015 1028 1031 1042 1054 1059 1184 1194 1215 1238 1244 1294 1334 1342 1347 1351 1354 1358 1377 1382 1398 1408 1416 1420 1424 1431 1439 1441 1443 1456 1465 2866 2911 2913 2938 2965 2971 2977 3004 3005 3006 3035 3035 3040 3055 3067 3074 3109 3116 3135 3150", "to_the_nearest_spectators_Å": ["Ru1–H(l) 1.68", "H19–H(l) 2.00", "H11–H(l) 2.13"], "structure_Å": "Ru1 0.00 0.00 1.64; C2 -3.24 4.23 1.95; H3 -2.21 3.88 2.00; H4 -3.38 5.26 2.29; C5 -4.38 3.38 1.99; C6 -5.69 3.89 2.53; H7 -6.55 3.45 2.01; H8 -5.77 3.61 3.60; H9 -5.76 4.99 2.46; C10 -4.36 1.98 1.59; H11 -5.37 1.60 1.39; C12 -3.45 0.91 1.93; C13 -2.12 1.14 2.41; H14 -1.80 2.17 2.60; H15 -1.85 0.44 3.19; C16 -4.07 -0.42 2.31; H17 -4.27 -0.41 3.40; H18 -3.39 -1.26 2.10; H19 -5.02 -0.61 1.80; C20 2.68 -3.12 3.66; H21 3.53 -2.77 3.06; H22 2.82 -2.75 4.69; H23 2.73 -4.22 3.69; C24 1.35 -2.66 3.06; H25 1.28 -3.06 2.03; H26 0.50 -3.08 3.61; C27 1.23 -1.17 3.01; C28 0.35 -0.35 3.80; H29 -0.41 -0.72 4.48; C30 0.67 1.03 3.54; H31 0.16 1.89 3.96; C32 1.75 1.08 2.63; H33 2.23 1.98 2.25; C34 2.09 -0.27 2.28; H35 2.92 -0.58 1.65; Ru(s) 1.11 -1.28 -0.87; Ru(s) -0.08 1.03 -0.90; Ru(s) -1.35 -1.22 -0.19; Ru(s) -3.90 3.68 -0.10; Ru(s) -2.57 1.20 -0.03; H(l) -1.06 -1.30 1.64; H(l) -5.58 -0.34 -0.10; H(l) -6.86 2.03 -0.07"}}, "notes": ["In RPBE the reactant lies above the free molecule at this structure, so barriers and rates from that state mean little there."], "run_times": ["a search for a fragment's layers with the learned potential PET-MAD (140 atoms): 1,670 s on 16 vCPUs (AMD EPYC).", "anneals by molecular dynamics, and relaxations with a learned potential, and not DFT (120 atoms): 63 s on one shared H100.", "relaxations with a learned potential, and not DFT (120 atoms): 1 s on one shared H100.", "rev-vdW-DF2 relaxation of a slab in our DFT code, 4 runs (120 atoms): 158 to 213 s each on 16 vCPUs (AMD EPYC).", "rev-vdW-DF2 single point on a slab in our DFT code, with a search for lower electronic states, 4 runs (120 to 155 atoms): 68 to 934 s each on 16 vCPUs (AMD EPYC).", "a search for a fragment's poses with the learned potential PET-MAD (135 atoms): 2,777 s on 16 vCPUs (AMD EPYC).", "a search for a step's saddles with the learned potential PET-MAD, 3 runs (135 to 155 atoms): 2,750 to 4,745 s each on 16 vCPUs (AMD EPYC).", "a search for a fragment's poses among spectators with the learned potential PET-MAD (155 atoms): 1,692 s on 16 vCPUs (AMD EPYC).", "rev-vdW-DF2 search for a saddle and its ends in our DFT code, with the learned potential PET-MAD choosing the steps (155 atoms): 3,846 s on 16 vCPUs (AMD EPYC).", "r²SCAN+rVV10 single point on a slab in our DFT code, with a search for lower electronic states, 2 runs (120 to 155 atoms): 395 to 488 s each on 16 vCPUs (AMD EPYC).", "optB88-vdW single point on a slab in our DFT code, with a search for lower electronic states, 2 runs (120 to 155 atoms): 85 to 145 s each on 16 vCPUs (AMD EPYC).", "RPBE single point on a slab in our DFT code, with a search for lower electronic states, 2 runs (120 to 155 atoms): 63 to 86 s each on 16 vCPUs (AMD EPYC).", "rev-vdW-DF2 force constants of an adsorbate by finite differences in our DFT code, 6 runs (155 atoms): 1,559 to 2,150 s each on 16 vCPUs (AMD EPYC)."]}